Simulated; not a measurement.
{"formula": "MgGa2Te4", "space_group": "I-4", "property": "Seebeck coefficient against doping and temperature", "of": {"carriers": "holes"}, "method": {"name": "Boltzmann equation at a constant relaxation time, on HSE06's bands with spin–orbit coupling, as our own script fitted them to its levels and r²SCAN's", "program": "The DFT code and BoltzTraP2 26.3.1", "known_error": "In our only tests with gaps over 1 eV in r²SCAN, on three oxides and TiCoSb, whose gaps reach 2.2 eV, it fell short of all 14 measured coefficients, typically by a third."}, "notes": ["BoltzTraP2 interpolated the bands from 243 k-points that symmetry leaves distinct, and misses further points near the edges by about 1 meV.", "Each mass is that of one parabolic band with as many holes and the same conductivity or Seebeck coefficient.", "The values without an axis are for grains of all orientations side by side.", "While one sign of carrier conducts, the coefficient depends on how the relaxation time changes with energy, and not on its length. The second set of values has scattering in proportion to the density of states, which in doped crystals missed measurements by more, nearly always falling short, and sometimes had the wrong sign.", "The highest power factor is sought among the dopings of 10¹⁷ to 10²¹ per cm³ that give the coefficient the carriers' own sign, and leave the Fermi level within 0.5 eV of the gap.", "Doping only moves the Fermi level in the static crystal's bands, which is crude at 10²¹ per cm³. Phonon drag and polarons are left out, and whether the crystal can be so doped or so heated isn't calculated.", "The remaining notes are on the crystal's structure and ground state.", "The gap in r²SCAN+rVV10 is typically 20 to 30% too narrow, by our tests.", "With spin–orbit coupling a gap in r²SCAN+rVV10 is usually too narrow, so it needn't be nearer the real one than the gap without."], "caution": "Some of these results are doubtful; see the notes after them.", "values": {"net_doping_per_cm3": [1e+18, 1e+19, 1e+20, 1e+21], "seebeck_coefficient_microvolt_per_K": {"300 K": [506, 311, 135, 38], "600 K": [601, 403, 214, 74], "900 K": [657, 460, 266, 104]}, "seebeck_coefficient_with_scattering_by_density_of_states_microvolt_per_K": {"300 K": [434, 246, 94, 12], "600 K": [538, 342, 158, 26], "900 K": [592, 394, 203, 45]}, "seebeck_coefficient_by_axis_microvolt_per_K": {"a": {"300 K": [504, 309, 135, 38], "600 K": [600, 402, 213, 72], "900 K": [655, 457, 264, 99]}, "c": {"300 K": [509, 313, 136, 39], "600 K": [603, 405, 215, 78], "900 K": [662, 464, 271, 114]}}, "conductivity_over_relaxation_time_1e18_per_ohm_m_s": {"300 K": [0.041, 0.41, 4.0, 33], "600 K": [0.039, 0.39, 3.8, 32], "900 K": [0.036, 0.36, 3.5, 30]}, "conductivity_over_relaxation_time_by_axis_1e18_per_ohm_m_s": {"a": {"300 K": [0.041, 0.41, 4.0, 32], "600 K": [0.038, 0.38, 3.8, 31], "900 K": [0.035, 0.35, 3.5, 28]}, "c": {"300 K": [0.041, 0.41, 4.1, 35], "600 K": [0.04, 0.4, 3.9, 34], "900 K": [0.038, 0.37, 3.7, 32]}}, "undoped_seebeck_coefficient_microvolt_per_K": {"900 K": -164}, "undoped_seebeck_coefficient_with_scattering_by_density_of_states_microvolt_per_K": {"900 K": -387}, "undoped_seebeck_coefficient_by_axis_microvolt_per_K": {"a": {"900 K": -190}, "c": {"900 K": -110}}, "undoped_conductivity_over_relaxation_time_1e18_per_ohm_m_s": {"900 K": 4.7e-05}, "undoped_conductivity_over_relaxation_time_by_axis_1e18_per_ohm_m_s": {"a": {"900 K": 4.7e-05}, "c": {"900 K": 4.6e-05}}, "undoped_carriers_of_each_sign_per_cm3": {"900 K": 570000000000000.0}, "fermi_level_below_the_valence_band_top_eV": {"300 K": [-0.08, -0.02, 0.07, 0.29], "600 K": [-0.22, -0.1, 0.03, 0.28], "900 K": [-0.39, -0.21, -0.02, 0.25]}, "conductivity_mass_in_electron_masses": {"300 K": [0.69, 0.69, 0.7, 0.85], "600 K": [0.72, 0.73, 0.74, 0.88], "900 K": [0.78, 0.78, 0.8, 0.95]}, "seebeck_mass_in_electron_masses": {"300 K": [1.1, 1.1, 1.1, 1.3], "600 K": [1.1, 1.1, 1.2, 1.3], "900 K": [1.2, 1.2, 1.2, 1.3]}, "highest_power_factor_over_relaxation_time_1e10_W_per_m_K2_s": {"300 K": 7.4, "600 K": 20, "900 K": 35}, "doping_at_that_power_factor_per_cm3": {"300 K": 1e+20, "600 K": 3e+20, "900 K": 5e+20}, "seebeck_coefficient_at_that_power_factor_microvolt_per_K": {"300 K": 130, "600 K": 135, "900 K": 146}, "gap_of_these_bands_eV": 1.9}, "structure": {"cell": {"a": 6.17, "c": 11.737}, "sites": [["Mg", "2a", 0, 0, 0], ["Ga", "2b", 0, 0, 0.5], ["Ga", "2c", 0, 0.5, 0.25], ["Te", "8g", 0.2274, 0.2487, 0.6369]], "relaxed_in": "r²SCAN+rVV10", "starting_structure": "a calculated one, made by putting other elements into a structure from the Materials Project or the Crystallography Open Database and relaxing it with the learned potential PET-OMat"}, "ground_state": {"method": "r²SCAN+rVV10", "program": "dft", "energy_above_hull_meV_per_atom": 0, "magnetic_order": "none"}, "notes_on_the_results": {"notes": ["The bands are r²SCAN's, corrected by a fit to HSE06's own levels at 45 k-points. Near the edges the fit misses a point that is left out of it by about 7 meV, on average.", "The bands have a gap of 1.90 eV, against a gap of 1.52 eV in r²SCAN with spin–orbit coupling.", "Within 0.3 eV of their top, the valence bands have maxima at Γ (one valley) and at Γ (one valley, 0.03 eV lower).", "The undoped values hang on the gap, and the coefficient above all on the assumption that electrons and holes have the same relaxation time. At 900 K they hold only for a perfect crystal, since a real one's defects can outnumber so few carriers. At 900 K the coefficient can be tens of μV/K off, since the sums count no state over 18 kT from the Fermi level. At 300 and 600 K the gap is too wide for the sums to give them."]}, "run_times": {"this_property": ["r²SCAN single point, 2 runs (7 atoms): 11 s (200 k-points) and 12 s (4×4×4 k-mesh) on 4 vCPUs (Intel Xeon).", "r²SCAN single point with band energies, 4 runs (7 atoms, 4×4×4 k-mesh): from 8 s (bands at 4 k-points) to 20 s (bands at 62 k-points) on 4 vCPUs, summing to 48 s.", "r²SCAN+SOC single point with band energies, 5 runs (7 atoms, 4×4×4 k-mesh): from 8 s (bands at 11 k-points) to 47 s (bands at 127 k-points) on 16 vCPUs (AMD EPYC), summing to 1.9 min.", "r²SCAN+SOC single point with band energies (7 atoms, 4×4×4 k-mesh, bands at 5 k-points): 21 s on 4 vCPUs (Intel Xeon 6975P-C).", "Gaussian-process model of a hybrid's correction to the bands, 3 runs: 1 to 2 s each on 4 vCPUs (Intel Xeon), summing to 5 s.", "HSE06+SOC single point with band energies, 2 runs (7 atoms, 16 k-points, light settings): 2.3 min (bands at 18 k-points) and 3.4 min (bands at 22 k-points) on 16 vCPUs (AMD EPYC).", "BoltzTraP2, band interpolation and Boltzmann transport (7 atoms, 14 bands, 243 irreducible k-points): 17 s on 4 vCPUs (Intel Xeon).", "BoltzTraP2, band interpolation and search for valleys (7 atoms, 14 bands, 243 irreducible k-points): 11 s on 4 vCPUs (Intel Xeon).", "Together these used 2.2 vCPU-hours."]}}